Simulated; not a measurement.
{"material": "AlN with Sc on 33.3% of the cation sites, with the dopants filling whole columns along c, stress-free", "wanted": "its permittivity, stiffness and piezoelectric constants", "series": ["AlN with 16 Sc on cation sites, in a cell of 48 formula units, stress-free: the dopants' arrangement changes", "AlN with n Sc on cation sites, in a cell of 48 formula units, with the dopants filling whole columns along c, stress-free: the number n changes"], "method": "Plane-wave PAW DFT in our DFT code, at 0 K, in a neutral periodic cell of 48 formula units, Al32Sc16N48, with a smooth cutoff centred at 570 eV (510 in HSE06). Structures were searched with the learned potential PET-MAD, and relaxed on the forces of r²SCAN+rVV10. The cell's a and c are relaxed, and it keeps its hexagonal shape. Values in r²SCAN, PBEsol, LDA and HSE06 are each relaxed again in that functional, on its own lattice. Gaps are between the last filled and the first empty level on four k-points that include Γ, after a search for lower electronic states. Optical permittivities and Born charges are by perturbation theory, on k-points that our DFT code refines. The ions' harmonic response, the stiffness and the Berry phases are by finite differences on the k-point (¼, ¼, ¼), and in HSE06 on those four points.", "definitions": "Permittivities are relative and at fixed strain, stiffnesses are at fixed field, and piezoelectric constants are the proper ones. All are those of one domain, with no part from moving walls, hopping defects or a change of phase. Axis 3 is c, from a cation to the anion that it bonds along c, and the tensors are averaged about it. d33f = e33/C33 and e31f = e31 − e33·C13/C33 are a clamped film's, kt² = e33²/(e33² + ε₀·ε33·C33), and the sound speed is the longitudinal one at open circuit. The effective polar frequency is that at which one vibration with all the Born charges' strength would give the ions' part of the permittivity. The shifts are means along axis 3, for a field or a strain along it, and linearity is tested only there. Coordinations are Hoppe's effective ones.", "known_errors": ["Mean errors of r²SCAN+rVV10 against measurements at room temperature, with marks that were set beforehand: undoped wurtzites' stiffness, 5% on 15 values (mark 10%); undoped wurtzites' piezoelectric constants, 17% on 6 values (mark 20%); undoped wurtzites' static permittivity, 8% on 5 values (mark 15%); AlScN's stiffness, 5% on 14 values (mark 10%) and 8% on 6 changes with doping (mark 50%); AlScN's piezoelectric constants e, 10% on 11 values (mark 20%) and 22% on 2 changes with doping (mark 50%); AlScN's piezoelectric constants d, 13% on 7 values (mark 30%); d33 in wurtzite alloys other than AlScN, 57% on 4 values (mark 30%), which misses; their gain in d33, 37% on 6 changes with doping (mark 50%); AlN alloys' coupling, 36% on 7 values (mark 30%) and 65% on 2 changes with doping (mark 50%), which misses; AlN alloys' sound speed, 6% on 5 values (mark 7%) and 20% on 3 changes with doping (mark 50%); AlN alloys' static permittivity, 19% on 8 values (mark 20%); wurtzites' optical permittivity, 12% on 11 values (mark 10%) and 37% on 5 changes with doping (mark 50%), which misses.", "For AlN and its alloys alone, the sizes were off by these amounts: static permittivity −35 to +15% (9 values); constants e −13 to +24% (14 values); constants d −22 to +28% (9 values); coupling −4 to +94% (7 values); stiffness −16 to +14% (19 values); optical permittivity −6 to −3% (3 values).", "Most alloys' measured values are films' or resonators', and laboratories differ by up to about half, so that error may not all be the method's. Strained films, GaN's piezoelectric constants and hosts other than AlN, GaN and ZnO weren't checked against measurements.", "Against denser k-meshes, in three alloys, the semilocal permittivities, stiffnesses and e33 moved by 0.2% at most, and the shears' e by under 2%.", "In 8 polar cells VASP, along our DFT code's patterns of shifts, differed on average by 12.6% in the ions' part of ε33, 1.2% in e33 and 0.3% in C33.", "In 12 nitride alloys, the standard deviation between two or three quasi-random arrangements was 0 to 8% in e33, 1 to 12% in d33f and 0 to 5% in ε33."], "phases": {"wurtzite": {"static_permittivity_33": {"r²SCAN+rVV10": 12.58, "r²SCAN": 12.58, "PBEsol": 13.44, "LDA": 13.23, "HSE06": 12.42}, "static_permittivity_11": {"r²SCAN+rVV10": 9.47, "r²SCAN": 9.52, "PBEsol": 10.03, "LDA": 9.83, "HSE06": 9.28}, "optical_permittivity_33": {"r²SCAN+rVV10": 5.17, "r²SCAN": 5.15, "PBEsol": 5.67, "LDA": 5.61, "HSE06": 4.92}, "optical_permittivity_11": {"r²SCAN+rVV10": 4.99, "r²SCAN": 4.97, "PBEsol": 5.42, "LDA": 5.38, "HSE06": 4.75}, "e33_C_per_m2": {"r²SCAN+rVV10": 2.41, "r²SCAN": 2.31, "PBEsol": 2.53, "LDA": 2.67, "HSE06": 2.42}, "e31_C_per_m2": {"r²SCAN+rVV10": -0.75, "r²SCAN": -0.71, "PBEsol": -0.76, "LDA": -0.81, "HSE06": -0.73}, "e15_C_per_m2": {"r²SCAN+rVV10": -0.26, "r²SCAN": -0.25, "PBEsol": -0.27, "LDA": -0.29, "HSE06": -0.25}, "d33_pm_per_V": {"r²SCAN+rVV10": 18.7, "r²SCAN": 17.1, "PBEsol": 23.6, "LDA": 25.5, "HSE06": 18.8}, "d31_pm_per_V": {"r²SCAN+rVV10": -6.9, "r²SCAN": -6.3, "PBEsol": -8.6, "LDA": -9.3, "HSE06": -6.9}, "d15_pm_per_V": {"r²SCAN+rVV10": -2.6, "r²SCAN": -2.4, "PBEsol": -2.8, "LDA": -2.8, "HSE06": -2.4}, "d33f_pm_per_V": {"r²SCAN+rVV10": 10.64, "r²SCAN": 10.04, "PBEsol": 12.47, "LDA": 12.95, "HSE06": 10.74}, "e31f_C_per_m2": {"r²SCAN+rVV10": -2.15, "r²SCAN": -2.01, "PBEsol": -2.39, "LDA": -2.61, "HSE06": -2.15}, "thickness_coupling_kt2_percent": {"r²SCAN+rVV10": 18.7, "r²SCAN": 17.2, "PBEsol": 20.9, "LDA": 22.8, "HSE06": 19.1}, "C33_GPa": {"r²SCAN+rVV10": 227, "r²SCAN": 230, "PBEsol": 203, "LDA": 206, "HSE06": 225}, "C11_GPa": {"r²SCAN+rVV10": 315, "r²SCAN": 314, "PBEsol": 298, "LDA": 312, "HSE06": 317}, "C12_GPa": {"r²SCAN+rVV10": 151, "r²SCAN": 147, "PBEsol": 148, "LDA": 158, "HSE06": 149}, "C13_GPa": {"r²SCAN+rVV10": 132, "r²SCAN": 129, "PBEsol": 131, "LDA": 139, "HSE06": 132}, "C44_GPa": {"r²SCAN+rVV10": 103, "r²SCAN": 103, "PBEsol": 96, "LDA": 101, "HSE06": 105}, "sound_speed_along_c_km_per_s": {"r²SCAN+rVV10": 9.07, "r²SCAN": 9.08, "PBEsol": 8.7, "LDA": 8.77, "HSE06": 9.06}, "gap_eV": {"r²SCAN+rVV10": 3.68, "r²SCAN": 3.72, "PBEsol": 3.21, "LDA": 3.17, "HSE06": 4.59}, "lattice_constants_A": {"r²SCAN+rVV10": [3.259, 5.005], "r²SCAN": [3.262, 5.023], "PBEsol": [3.265, 4.992], "LDA": [3.241, 4.94], "HSE06": [3.261, 5.006]}, "what_explains_them_in_r²SCAN+rVV10": {"c_over_a": 1.536, "mean_u": 0.3942, "least_and_most_buckling_of_a_column_A": [0.35, 0.64], "volume_per_cation_site_A3": 23.02, "density_g_per_cm3": 3.388, "by_element": {"Al": {"coordination": 4.0, "bond_A": 1.903, "bader_charge_e": 2.49, "born_charge_11_33_e": [2.65, 2.67], "shift_against_N_pm_per_MV_per_cm": 0.26, "shift_against_N_pm_per_percent_of_strain": 1.16}, "Sc": {"coordination": 4.0, "bond_A": 2.077, "bader_charge_e": 1.89, "born_charge_11_33_e": [3.02, 3.29], "shift_against_N_pm_per_MV_per_cm": 0.43, "shift_against_N_pm_per_percent_of_strain": 1.93}, "N": {"coordination": 3.8, "bond_A": 1.944, "bader_charge_e": -2.29, "born_charge_11_33_e": [-2.77, -2.88]}}, "largest_shear_stress_that_the_held_shape_leaves_GPa": 0.9, "effective_polar_frequency_11_33_per_cm": [616, 496], "ions'_part_of_the_permittivity_33": {"linear": 7.41, "between fields of ±1 MV/cm": 7.39}, "with_the_ions_clamped": {"e33_C_per_m2": -0.49, "C33_GPa": 367}, "ions'_part_of_e33_C_per_m2": {"linear": 2.9, "between strains of ±0.5%": 2.9}}}}, "changes": {"from": "AlN with Sc on 33.3% of the cation sites, stress-free", "the wurtzite phase's static permittivity along c": {"r²SCAN+rVV10": -0.35, "r²SCAN": -0.31, "PBEsol": -0.47, "LDA": -0.53, "HSE06": -0.36, "methods_agree_on_the_sign": "yes"}, "the wurtzite phase's e33, in C/m²": {"r²SCAN+rVV10": -0.11, "r²SCAN": -0.1, "PBEsol": -0.16, "LDA": -0.18, "HSE06": -0.11, "methods_agree_on_the_sign": "yes"}, "the wurtzite phase's d33 with its plane clamped, in pm/V": {"r²SCAN+rVV10": -1.42, "r²SCAN": -1.28, "PBEsol": -2.05, "LDA": -2.34, "HSE06": -1.43, "methods_agree_on_the_sign": "yes"}, "the wurtzite phase's thickness coupling kt², in %": {"r²SCAN+rVV10": -2.3, "r²SCAN": -2.1, "PBEsol": -3.1, "LDA": -3.6, "HSE06": -2.3, "methods_agree_on_the_sign": "yes"}, "the wurtzite phase's C33, in GPa": {"r²SCAN+rVV10": 18, "r²SCAN": 17, "PBEsol": 18, "LDA": 19, "HSE06": 17, "methods_agree_on_the_sign": "yes"}}, "r²SCAN+rVV10_structure_of_the_wurtzite_phase": {"cell_A": [[9.778, 0.0, 0.0], [0.0, 11.291, 0.0], [0.0, 0.0, 10.01]], "fractional_positions": {"Al": "0.9992 0.9992 0.0013; 0.1542 0.2487 0.0009; 0.9996 0.1621 0.2514; 0.1587 0.4118 0.2523; 0.9992 0.9992 0.5013; 0.1542 0.2487 0.5009; 0.9996 0.1621 0.7514; 0.1587 0.4118 0.7523; 0.9993 0.5015 0.0025; 0.1565 0.7542 0.0022; 0.0040 0.6702 0.2510; 0.1579 0.9192 0.2521; 0.9993 0.5015 0.5025; 0.1565 0.7542 0.5022; 0.0040 0.6702 0.7510; 0.1579 0.9192 0.7521; 0.3237 0.1658 0.2523; 0.3237 0.1658 0.7523; 0.5009 0.7536 0.0030; 0.4993 0.9222 0.2526; 0.5009 0.7536 0.5030; 0.4993 0.9222 0.7526; 0.8393 0.2472 0.0024; 0.6740 0.1589 0.2522; 0.8393 0.2472 0.5024; 0.6740 0.1589 0.7522; 0.6741 0.5046 0.0049; 0.8445 0.7493 0.0022; 0.8446 0.9163 0.2519; 0.6741 0.5046 0.5049; 0.8445 0.7493 0.5022; 0.8446 0.9163 0.7519", "Sc": "0.3251 0.9975 0.9946; 0.5022 0.2453 0.9951; 0.5026 0.4126 0.2470; 0.3251 0.9975 0.4946; 0.5022 0.2452 0.4951; 0.5026 0.4126 0.7470; 0.3226 0.4995 0.9957; 0.3272 0.6759 0.2448; 0.3226 0.4995 0.4957; 0.3272 0.6759 0.7448; 0.6765 0.9941 0.9954; 0.8416 0.4130 0.2466; 0.6765 0.9941 0.4955; 0.8416 0.4130 0.7466; 0.6724 0.6774 0.2461; 0.6724 0.6774 0.7461", "N": "0.0010 0.0030 0.1917; 0.1597 0.2486 0.1922; 0.9977 0.1622 0.4425; 0.1451 0.4073 0.4404; 0.0010 0.0030 0.6917; 0.1597 0.2486 0.6922; 0.9977 0.1622 0.9425; 0.1451 0.4073 0.9404; 0.0135 0.5099 0.1909; 0.1520 0.7622 0.1906; 0.0018 0.6626 0.4419; 0.1496 0.9113 0.4403; 0.0135 0.5099 0.6909; 0.1520 0.7622 0.6906; 0.0018 0.6626 0.9419; 0.1496 0.9113 0.9403; 0.3272 0.0004 0.2100; 0.5006 0.2301 0.2074; 0.3145 0.1748 0.4405; 0.5117 0.4246 0.4587; 0.3272 0.0004 0.7100; 0.5006 0.2301 0.7074; 0.3145 0.1748 0.9405; 0.5117 0.4246 0.9587; 0.3197 0.4937 0.2085; 0.4992 0.7670 0.1896; 0.3288 0.6809 0.4596; 0.5005 0.9094 0.4396; 0.3197 0.4937 0.7085; 0.4992 0.7670 0.6895; 0.3288 0.6809 0.9596; 0.5005 0.9094 0.9396; 0.6727 0.9948 0.2099; 0.8358 0.2344 0.1908; 0.6838 0.1694 0.4395; 0.8359 0.4163 0.4615; 0.6727 0.9948 0.7099; 0.8358 0.2344 0.6908; 0.6838 0.1694 0.9395; 0.8359 0.4163 0.9615; 0.6722 0.5037 0.1931; 0.8521 0.7583 0.1905; 0.6718 0.6710 0.4610; 0.8512 0.9068 0.4403; 0.6722 0.5037 0.6931; 0.8521 0.7583 0.6905; 0.6718 0.6710 0.9610; 0.8512 0.9068 0.9403"}}, "run_times": ["one phase's search with PET-MAD, and its r²SCAN+rVV10 relaxations in our DFT code, 2 runs (96 atoms): 126 to 153 s each on 8 vCPUs (AMD EPYC).", "r²SCAN+rVV10 relaxations and responses to fields and strains, for 1 phase, in our DFT code (96 atoms): 766 s on 16 vCPUs (AMD EPYC).", "the phases relaxed again in r²SCAN, in our DFT code, with steps from PET-MAD (96 atoms): 53 s on 8 vCPUs (AMD EPYC).", "r²SCAN relaxations and responses to fields and strains, for 1 phase, in our DFT code (96 atoms): 506 s on 16 vCPUs (AMD EPYC).", "the phases relaxed again in PBEsol, in our DFT code, with steps from PET-MAD (96 atoms): 44 s on 8 vCPUs (AMD EPYC).", "PBEsol relaxations and responses to fields and strains, for 1 phase, in our DFT code (96 atoms): 387 s on 16 vCPUs (AMD EPYC).", "the phases relaxed again in LDA, in our DFT code, with steps from PET-MAD (96 atoms): 40 s on 8 vCPUs (AMD EPYC).", "LDA relaxations and responses to fields and strains, for 1 phase, in our DFT code (96 atoms): 318 s on 16 vCPUs (AMD EPYC).", "HSE06 relaxations and responses to fields and strains, for 1 phase, in our DFT code (96 atoms): 143 s on one H200."]}